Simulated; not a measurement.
{"formula": "Ce5Fe2B6", "space_group": "R-3m", "property": "magnetic moments under pressure", "method": {"name": "r²SCAN, from cells of slightly less and more volume with the shape and atoms relaxed, at 0 K", "program": "dft", "known_error": "In our tests of r²SCAN on three strongly magnetic metals, the net moment's fall with pressure was within 12% of the measured one in two of them, but three times too small in YFe₂, and in 29 crystals whose d ln m/d ln V was 1 or more, another meta-GGA found no magnetic order in half, and typically differed by a factor of two in the rest."}, "notes": ["The remaining notes are on the crystal's structure and ground state.", "r²SCAN leaves the 4f electron of trivalent Ce at the Fermi level, which can make an insulator a metal. A partly filled 4f shell has several states in r²SCAN, and a calculation can end in one that is up to 0.1 eV per atom above the lowest.", "r²SCAN can give a metal moments that are too large, or that the real one lacks, and can choose the wrong order."], "caution": "Some of these results are doubtful; see the notes after them.", "values": {"log_moment_slope_with_log_volume": 3.31, "hydrostatic_bulk_modulus_GPa": 51.0}, "structure": {"cell": {"a": 5.317, "c": 24.791}, "sites": [["Ce", "3a", 0, 0, 0], ["Ce", "6c", 0, 0, 0.2507], ["Ce", "6c", 0, 0, 0.4165], ["Fe", "6c", 0, 0, 0.1185], ["B", "18g", 0.3321, 0, 0.5]], "relaxed_in": "r²SCAN", "starting_structure": "a calculated one from the Materials Project"}, "ground_state": {"method": "r²SCAN", "program": "dft", "energy_above_hull_meV_per_atom": 0, "magnetic_order": "ferrimagnetic", "kind_of_order_is_decided_in_this_method": false}, "notes_on_the_results": {"notes": ["With 2% less and more volume (steps of 0.02 in ln V), and the shape and atoms relaxed, in the same magnetic order, the pressure changes by +1.01 and −1.03 GPa, which is a bulk modulus of 51.0 GPa. Each 1% of volume changes a by 0.15% and c by 0.71%.", "The integral of the spin density's size, which is 0.67 μB per atom, changes by −6.69% when squeezed and by +6.53% when stretched, so d ln m/d ln V is 3.31. The net moment changes by −0.108 and +0.130 μB per formula unit.", "Its elastic constants give a hydrostatic bulk modulus of 45.1 GPa instead, so the modulus and any slopes are rough.", "The remaining notes are on the crystal's structure and ground state.", "The magnetic order is undecided, since most of the net moment is that of Ce spins, alone or in chains or layers, on which the other spins' couplings largely cancel, and no order was obtained that differs only in that these alternate.", "In its magnetic order, a distortion shifts atoms by up to 0.02 Å, which is averaged out in the structure that is given."]}, "run_times": {"this_property": ["r²SCAN relaxation in a fixed cell, with its SCF unconverged, 2 runs (13 atoms, 500 k-points, spin-polarised): 3.7 to 3.9 min each on 16 vCPUs (AMD EPYC).", "r²SCAN relaxation in a fixed cell, 7 runs (13 atoms, 500 k-points, spin-polarised): from 4.7 min to 18 min (both of those: 6 steps) on 16 vCPUs (AMD EPYC), summing to 63 min.", "Together these used 19 vCPU-hours."]}}